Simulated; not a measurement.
{"material": "amorphous Sb₁₀Ge₇Se₈₃", "family": "selector and phase-change alloys", "design": {"base": "Se", "second": "Sb", "second_percent": 10, "third": "Ge", "third_percent": 7, "fourth": null, "fourth_percent": 0}, "nominal_atomic_percent": {"Ge": 7.0, "Sb": 10.0, "Se": 83.0}, "method": "One cell of this glass, which learned potentials quenched from the melt and DFT then relaxed. One cell's values scatter about the glass's. The melts were cooled under a load, which was chosen to bring six trial glasses near their measured densities. So fast a quench leaves more disorder than a real glass has, and the composition may really crystallise or unmix. VASP then calculated the cells in r²SCAN+rVV10 at one k-point, without spin. A cell counts as relaxed if no force is over 0.15 eV/Å. A learned potential proposes how the ions follow a strain or a field, and directions in which it slides are pinned. That can leave one cell's modulus a fifth too high. The moduli are Voigt's averages, an upper bound. Neighbours are counted within 0.4 Å of the sum of their covalent radii but not across four-membered rings, and their means are over the atoms. The mean bond length averages each kind of bond's median. The formation energy is from the elements' crystals and molecules, whose runs had their own cutoff and k-meshes, with no correction. The electrons' responses are plain r²SCAN's. The spectrum is of independent electrons on a finer mesh, with the empty bands raised by HSE06's shift. Tauc's line is fitted where α is 100,000 to 400,000 per cm. The index is at 1550 nm, from that spectrum alone. The index leaves out the defects' absorption, below the Tauc gap or under 0.25 eV in r²SCAN. A nearly gapless cell's index can be a fifth from the others'.", "check_against_measurements": {"summary": "Against measurements on chalcogenide films and glasses, this method's mean error, and its root-mean-square error in a change, were: density 3% low and 4% (32 cases, and 1 with no value); Young's modulus 14% low and 20% (32 cases); index 7% high and 11% (18 cases); dielectric constant κ 4% high and 24% (8 cases, and 2 with no value); Tauc gap 22% low and 29% (27 cases). Over amorphous materials of all sorts, they were 1% high and 2% for 50 bond lengths, and 1% high and 13% for 53 coordination numbers. Between like materials the Tauc gap did no better than predicting no change. There were too few cases to judge dielectric constant κ. No formation energy or thermal conductivity was compared.", "properties": {"density": {"bar": "met", "least_change_taken_as_resolved": "10%"}, "Young's modulus": {"bar": "missed, with an error in a change of 20%, against a bar of 13% and 44% for predicting no change", "least_change_taken_as_resolved": "22%"}, "refractive index": {"bar": "missed, with an error in a change of 11%, against a bar of 3.5% and 22% for predicting no change", "least_change_taken_as_resolved": "13%"}, "mean bond length": {"bar": "missed, with an error in a change of 2.7% among films, against a bar of 2% and 22% for predicting no change", "least_change_taken_as_resolved": "4%"}, "mean coordination number": {"bar": "missed, with an error in a change of 13% (15% among films), against a bar of 10% and 69% for predicting no change", "least_change_taken_as_resolved": "17%"}}, "failed": {"Tauc gap, between like materials": "an error in a change of 29%, against a bar of 9% and 24% for predicting no change"}}, "atoms_in_the_cell": {"Ge": 7, "Sb": 10, "Se": 83}, "density_g_per_cm3": 4.545, "youngs_modulus_gpa": 16.539, "mean_coordination": 2.2, "mean_bond_length_angstrom": 2.445, "formation_energy_ev_per_atom": -0.034, "bulk_modulus_gpa": 14.344, "shear_modulus_gpa": 6.323, "failures": [], "structure_from_the_learned_potential": {"cubic_cell_side_angstrom": 14.463, "positions_angstrom": {"Ge": [[12.576, 11.645, 3.985], [7.583, 8.068, 5.605], [5.187, 8.193, 11.747], [7.129, 9.397, 9.134], [2.646, 5.355, 0.949], [7.387, 13.466, 12.953], [6.753, 1.535, 8.484]], "Sb": [[1.066, 11.729, 5.99], [4.718, 14.148, 1.136], [0.272, 12.269, 10.306], [5.903, 1.254, 4.92], [9.732, 11.48, 2.306], [13.429, 8.707, 10.82], [2.655, 2.247, 2.788], [14.193, 2.401, 13.424], [4.042, 11.353, 9.511], [5.41, 5.011, 2.993]], "Se": [[4.04, 11.6, 3.599], [6.781, 12.648, 0.642], [12.334, 11.03, 6.305], [6.722, 2.295, 2.749], [4.47, 3.896, 0.648], [5.388, 13.972, 11.758], [11.956, 5.233, 1.666], [6.42, 3.115, 6.765], [7.101, 10.166, 4.586], [13.849, 9.801, 14.248], [3.702, 3.796, 4.581], [1.186, 7.025, 8.664], [8.525, 1.1, 13.289], [7.467, 8.157, 11.119], [11.974, 6.396, 8.076], [1.429, 13.305, 13.555], [1.632, 10.492, 8.904], [12.063, 2.155, 7.74], [12.061, 2.943, 2.018], [9.873, 4.172, 13.647], [3.165, 0.541, 8.178], [1.945, 6.805, 13.649], [0.824, 1.316, 4.49], [11.111, 7.74, 9.839], [1.012, 10.044, 12.616], [1.729, 9.224, 5.445], [12.633, 6.184, 3.725], [12.331, 8.32, 13.192], [9.514, 7.214, 4.46], [4.637, 1.041, 13.385], [2.398, 14.409, 10.289], [0.479, 6.647, 3.353], [7.448, 11.748, 9.642], [10.749, 2.701, 9.555], [7.225, 4.712, 10.142], [7.828, 5.162, 14.048], [8.355, 13.288, 6.816], [5.16, 7.53, 14.034], [0.322, 12.256, 3.483], [9.662, 2.401, 2.226], [9.603, 0.51, 0.883], [0.396, 5.525, 12.44], [12.443, 10.947, 10.079], [8.847, 0.382, 8.541], [4.273, 10.372, 11.913], [12.115, 4.106, 10.986], [0.898, 3.895, 1.727], [8.465, 8.741, 0.381], [2.617, 5.992, 7.141], [5.48, 5.799, 9.042], [11.768, 0.139, 12.896], [5.35, 14.131, 7.984], [11.787, 3.79, 6.045], [2.955, 3.872, 8.086], [8.638, 11.825, 11.701], [9.407, 3.992, 6.407], [8.244, 0.066, 4.844], [8.946, 4.921, 4.35], [10.577, 5.624, 11.774], [3.47, 6.883, 2.525], [6.182, 9.433, 0.396], [10.418, 11.621, 14.196], [0.588, 8.988, 3.375], [13.621, 0.634, 11.559], [14.169, 13.829, 8.188], [3.976, 6.382, 10.754], [6.42, 2.544, 10.611], [0.764, 3.049, 7.901], [11.653, 9.793, 2.835], [8.298, 6.638, 1.382], [8.743, 8.527, 7.648], [12.123, 13.178, 7.251], [4.79, 9.548, 4.405], [11.131, 13.403, 3.377], [4.995, 9.333, 8.148], [5.706, 6.742, 5.554], [2.939, 12.269, 0.534], [0.334, 3.318, 5.623], [1.553, 3.531, 11.915], [0.836, 0.644, 0.524], [13.799, 7.605, 7.285], [3.433, 12.81, 5.534], [12.544, 12.562, 14.026]]}}, "structure_relaxed_by_dft": {"cubic_cell_side_angstrom": 14.463, "positions_angstrom": {"Ge": [[12.605, 11.686, 3.929], [7.658, 7.848, 5.724], [5.118, 8.181, 11.82], [7.121, 9.401, 9.174], [2.597, 5.4, 1.034], [7.492, 13.592, 12.93], [6.688, 1.468, 8.378]], "Sb": [[1.231, 11.963, 5.735], [4.8, 14.308, 1.116], [0.341, 12.3, 10.236], [5.677, 1.293, 4.836], [9.72, 11.491, 2.279], [13.593, 8.63, 10.736], [2.432, 2.153, 2.653], [13.864, 2.431, 13.747], [4.064, 11.325, 9.454], [5.392, 4.918, 2.976]], "Se": [[4.186, 11.331, 3.23], [6.958, 12.9, 0.694], [12.469, 11.063, 6.253], [6.694, 2.207, 2.68], [4.374, 3.894, 0.643], [5.433, 14.016, 11.794], [11.828, 5.455, 2.073], [6.35, 3.112, 6.694], [7.372, 9.902, 4.511], [13.869, 9.963, 14.075], [3.647, 3.618, 4.487], [1.401, 7.081, 8.495], [8.748, 1.201, 13.108], [7.4, 8.215, 11.21], [12.251, 6.188, 8.149], [1.475, 13.656, 13.573], [1.645, 10.543, 8.789], [11.965, 2.028, 8.128], [12.028, 3.103, 2.428], [9.876, 4.427, 14.098], [3.151, 0.48, 7.917], [1.916, 6.783, 13.669], [0.678, 1.338, 4.505], [11.313, 7.586, 9.817], [1.145, 10.159, 12.618], [1.707, 9.396, 5.444], [12.757, 6.247, 4.077], [12.388, 8.409, 13.102], [9.641, 6.776, 4.867], [4.792, 1.21, 13.358], [2.399, 0.075, 10.062], [0.554, 6.74, 3.467], [7.481, 11.771, 9.603], [10.546, 2.825, 9.795], [7.283, 4.644, 10.036], [7.927, 5.533, 0.22], [8.335, 13.251, 6.661], [5.036, 7.723, 14.165], [0.326, 12.313, 3.281], [9.759, 2.323, 2.243], [10.087, 0.694, 0.544], [0.237, 5.492, 12.629], [12.555, 10.883, 10.107], [8.855, 0.43, 8.292], [4.166, 10.371, 11.862], [11.941, 4.129, 11.266], [0.782, 4.005, 1.789], [8.311, 9.154, 0.128], [2.73, 5.897, 7.012], [5.47, 5.773, 9.087], [11.762, 13.931, 12.15], [5.34, 14.045, 7.794], [11.588, 2.955, 5.977], [2.93, 3.782, 8.029], [8.673, 11.872, 11.677], [9.2, 3.294, 6.329], [8.013, 14.445, 4.703], [8.824, 4.629, 4.427], [10.498, 5.712, 12.1], [3.523, 6.854, 2.632], [6.019, 9.737, 0.371], [10.432, 11.498, 14.137], [0.629, 9.07, 3.345], [13.59, 0.775, 11.629], [14.08, 13.9, 8.245], [4.003, 6.28, 10.864], [6.468, 2.477, 10.528], [0.653, 3.121, 7.86], [11.625, 9.796, 2.847], [8.565, 7.362, 1.615], [8.748, 8.403, 7.778], [12.058, 13.112, 7.332], [5.0, 9.5, 4.386], [11.123, 13.425, 3.334], [5.003, 9.28, 8.135], [5.741, 6.593, 5.663], [2.994, 12.45, 0.376], [0.168, 3.369, 5.592], [1.271, 3.4, 12.183], [0.323, 0.463, 0.781], [13.899, 7.555, 7.226], [3.614, 12.848, 4.954], [12.5, 12.583, 14.011]]}}, "run_times": ["melt and quench on a learned NEP in LAMMPS, and an anneal on PET-MAD-S 1.6, 6 runs (100 atoms): 1,189 to 1,244 s each on 4 vCPUs (AMD EPYC).", "r²SCAN+rVV10 relaxation in VASP, 6 runs (100 atoms): 916 to 5,531 s each on 16 vCPUs (AMD EPYC).", "r²SCAN response to a field in VASP, with no result, 3 runs: 84 to 139 s each on 16 vCPUs (AMD EPYC, Intel Xeon).", "r²SCAN+rVV10 elastic constants in VASP, 6 runs (100 atoms): 688 to 1,558 s each on 16 vCPUs (AMD EPYC, Intel Xeon).", "HSE06 levels in VASP, 4 runs (100 atoms): 169 to 1,362 s each on 16 vCPUs (AMD EPYC, Intel Xeon).", "r²SCAN optical spectrum in VASP, 4 runs (100 atoms): 477 to 900 s each on 16 vCPUs (AMD EPYC).", "r²SCAN response to a field in VASP (100 atoms): 1,349 s on 16 vCPUs (Intel Xeon).", "r²SCAN+rVV10 force constants in VASP (100 atoms): 732 s on 16 vCPUs (AMD EPYC)."]}